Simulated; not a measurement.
{"formula": "SnSbAsSe", "space_group": "R3m", "property": "Bader charges", "method": {"name": "r²SCAN+rVV10, with Bader's analysis of the density", "program": "our DFT code", "known_error": "In our tests on over 100 crystals, our DFT code's and VASP's mean charges of an element differed by 0.01 e in the median, and by about 0.3 e at most, in perchlorates, where our DFT code's match a calculation with all the electrons."}, "notes": ["A Bader charge is not an oxidation state: in a salt it's usually smaller, and in an alloy it also counts how the atoms share the space.", "Our own script averages the atoms' charges, and gives any maximum of the density on a bond between two like atoms of a non-metal or metalloid to those atoms.", "The values leave out spin–orbit coupling.", "The remaining notes are on the crystal's structure and ground state.", "Without spin–orbit coupling, a narrow gap in r²SCAN+rVV10 of a compound of Sb, Te, Hg or Tl can be too wide as well as too narrow."], "values": {"mean_charges_e": {"Sn": 0.76, "Sb": 0.38, "As": -0.38, "Se": -0.76}, "mean_basin_volumes_Å3": {"Sn": 34.0, "Sb": 35.9, "As": 34.0, "Se": 36.3}}, "structure": {"cell": {"a": 3.832, "c": 33.414}, "sites": [["Sn", "3a", 0, 0, 0], ["Sb", "3a", 0, 0, 0.4992], ["As", "3a", 0, 0, 0.1212], ["Se", "3a", 0, 0, 0.6198]], "relaxed_in": "r²SCAN+rVV10", "starting_structure": "a calculated one from the Alexandria database"}, "ground_state": {"method": "r²SCAN+rVV10", "program": "our DFT code", "energy_above_hull_meV_per_atom": 124, "magnetic_order": "none"}, "run_times": {"this_property": ["Our DFT code, r²SCAN+rVV10 single point with Bader charges (4 atoms, 338 k-points): 18 s on 4 vCPUs (AMD EPYC)."]}}